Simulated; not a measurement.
{"formula": "Na3Sc3TeS8", "space_group": "R-3m", "property": "relaxed structure and formation energy", "method": {"name": "r²SCAN", "program": "dft", "known_error": "On compounds other than oxides and halides in our tests, it missed measured formation enthalpies by 0.06 eV per atom and volumes by 1.6% on average. Its competing phases and elements may have used any of our builds. Put on one zero, their energies agreed within 0.13 meV per atom in nine of ten, but about one magnetic run in fifty ended in another state."}, "notes": ["A learned potential took the relaxation's first steps, and DFT finished it. No distortion of lower symmetry was looked for, except any that an order of spins or orbitals brings, so the crystal may be unstable against one.", "The values with spin–orbit coupling rest on a further run, with no atom moved. All the others leave it out.", "The hull is built from a list of measured and predicted phases of these elements, in the same method. Most of those were relaxed by a learned potential and then loosely by DFT, which in a few left the potential's cell as it was.", "In our tests the cohesive energies of 22 transition metals missed by 0.4 eV per atom on average, and a compound carries its elements' errors in proportion.", "A label such as S1 counts that element's sites, in the structure's order.", "Our list of phases has no other structure of this formula, so none was compared.", "The gap in r²SCAN is typically 20 to 30% too narrow, by our tests."], "values": {"formation_energy_eV_per_atom": -1.602, "energy_above_hull_meV_per_atom": 13, "cohesive_energy_eV_per_atom": 4.35, "band_gap_eV": 1.89, "gap_is_direct": false, "least_direct_gap_eV": 2.11, "density_g_per_cm3": 2.99, "volume_Å3_per_atom": 21.76, "magnetic_order": "none", "formation_energy_with_spin_orbit_eV_per_atom": -1.598, "band_gap_with_spin_orbit_eV": 1.89, "least_direct_gap_with_spin_orbit_eV": 2.1, "dimensions_of_bonding": 3, "is_polar": false, "nearest_neighbours_Å": {"Sc–S": 2.6, "Te–S": 2.64, "Na–S": 2.88}, "neighbours": {"Na": "6 S at 2.88 Å [NaS₆ octahedron, angles 82 to 98°]", "Sc": "6 S (4 at 2.60 and 2 at 2.61 Å) [ScS₆ octahedron]", "Te": "6 S at 2.64 Å [TeS₆ octahedron, angles 87 to 93°]", "S1": "3 Sc at 2.61 Å and 3 Na at 2.88 Å", "S2": "2 Sc at 2.60 Å, 1 Te at 2.64 Å and 2 Na at 2.88 Å"}, "shortest_distances_of_other_pairs_Å": {"Na–Na": 3.78, "Sc–Sc": 3.78, "Na–Sc": 3.96}, "lowest_mixture_of_other_formulas": [{"formula": "NaScS2", "space_group": "R-3m", "share_of_atoms": 0.8, "formation_energy_eV_per_atom": -2.018, "structure_is_from": "the Materials Project"}, {"formula": "S", "share_of_atoms": 0.133}, {"formula": "Te", "share_of_atoms": 0.067}], "energy_above_that_mixture_meV_per_atom": 13}, "structure": {"cell": {"a": 7.55, "c": 19.838}, "sites": [["Na", "9d", 0.5, 0, 0.5], ["Sc", "9e", 0.5, 0, 0], ["Te", "3a", 0, 0, 0], ["S", "6c", 0, 0, 0.2613], ["S", "18h", 0.1639, 0.8361, 0.5939]], "relaxed_in": "r²SCAN", "before_relaxation": {"source": "a calculated one from the Alexandria database", "space_group": "R-3m", "cell": {"a": 7.573, "c": 20.063}, "sites": [["Na", "9d", 0.5, 0, 0.5], ["Sc", "9e", 0.5, 0, 0], ["Te", "3a", 0, 0, 0], ["S", "6c", 0, 0, 0.2619], ["S", "18h", 0.1637, 0.8363, 0.5945]]}}, "notes_on_the_results": {"notes": ["Through its 6 S, Na shares edges with 4 Na, 4 Sc and 2 Te, and corners with 6 Sc. Through its 6 S, Sc shares edges with 4 Na, 4 Sc and 2 Te, and corners with 6 Na. Through its 6 S, Te shares edges with 6 Na and 6 Sc.", "The formation energy is relative to bcc Na, hcp Sc (ferromagnetic in r²SCAN, unlike the real metal; the moments lower that metal by about 40 meV per Sc atom), trigonal Te and orthorhombic S₈.", "No moments survive from a start with parallel spins.", "The band gap is indirect, from a point near k = (0.24, 0.38, 1) to Γ. The least direct gap lies at the zone-boundary point k = (0, 0.5, 1). Here k is in the reciprocal axes of the conventional cell."]}, "run_times": {"relaxation_and_ground_state": ["The learned potential PET-MAD, first guess at the structure, which DFT may not use (15 atoms): 12 s on 4 vCPUs (AMD EPYC).", "r²SCAN single point, 3 runs (15 atoms): from 6 s (25 k-points) to 23 s (3×3×3 k-mesh, spin-polarised) on 4 vCPUs, summing to 40 s.", "r²SCAN relaxation (15 atoms, 3×3×3 k-mesh, 5 steps): 11 s on 4 vCPUs (AMD EPYC).", "r²SCAN single point with band energies, 3 runs (15 atoms, 3×3×3 k-mesh): from 10 s (bands at 15 k-points) to 16 s (bands at 36 k-points) on 4 vCPUs (AMD EPYC), summing to 39 s.", "r²SCAN+SOC single point with band energies (15 atoms, 25 k-points, bands at 9 k-points): 6 s on 16 vCPUs (AMD EPYC).", "Together these used 8.4 vCPU-minutes."]}}